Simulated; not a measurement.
{"series": "Capture at the levels of v_O in hexagonal La₂O₃", "what_changes": "the charge", "about": "These values are gathered from the members' own records, and the series may have further members that aren't given here. A pair of members is compared in the methods that have both. The methods disagree on it if two put it in opposite orders, each by more than any stated margin, and it's otherwise too close to tell if one is within that margin. Signs are counted likewise. A percentage is null where the mean size is within the margin. Agreement between methods doesn't show that they're right.", "quantities": [{"quantity": "the level above the valence band, in eV", "methods_and_checks": ["DFT, in supercells of 120 to 224 sites, with the screened hybrid HSE06, r²SCAN with 1/ε∞ of exact exchange (DD-r²SCAN), the middle-range hybrid HISS and plain r²SCAN. Each has its own band edges and its own curves, along the line between the two charges' minima. A small v is a vacancy. HSE06's levels passed their lab check, missing 55 measured ones, mostly in Si, Ge and GaN, by 0.13 eV on average (10% of the gap), while HISS's and r²SCAN's failed it. HSE06's differences within a host missed by 0.14 eV, nearly their own mean size, its only three in oxides were about 0.4 eV too shallow, and no gate oxide or silicon nitride was checked."], "members": [{"member": "(+1/0)", "note": "It lies on site 1 of O's 2 kinds (6 La at a mean 2.73 Å in the crystal).", "HSE06": 4.13, "DD-r²SCAN": 4.65, "HISS": 4.69, "r²SCAN": 3.49}, {"member": "(0/-1)", "note": "It lies on site 1 of O's 2 kinds (6 La at a mean 2.73 Å in the crystal). Its own record has further notes. The carrier lies on a few of the host's atoms, with much of it far from the defect. So this is probably the host's own polaron, held at most by the defect's charge and strain.", "HSE06": 4.97, "DD-r²SCAN": 5.49, "HISS": 5.65, "r²SCAN": 4.2}, {"member": "(-1/-2)", "note": "It lies on site 1 of O's 2 kinds (6 La at a mean 2.73 Å in the crystal). Its own record has further notes. The carrier lies on a few of the host's atoms, with much of it far from the defect. So this is probably the host's own polaron, held at most by the defect's charge and strain.", "DD-r²SCAN": 5.65, "HISS": 5.77}]}, {"quantity": "the mean of the two charges' relaxation energies, in eV", "methods_and_checks": ["DFT, in supercells of 120 to 224 sites, with the screened hybrid HSE06, r²SCAN with 1/ε∞ of exact exchange (DD-r²SCAN), the middle-range hybrid HISS and plain r²SCAN. Each has its own band edges and its own curves, along the line between the two charges' minima. A small v is a vacancy. These missed their lab check: 20 in HSE06, mostly in GaN, were too large by 0.17 eV on average (53% of their mean), as an offset and not a factor, though changes within a host were good to 28%."], "members": [{"member": "(+1/0)", "note": "It lies on site 1 of O's 2 kinds (6 La at a mean 2.73 Å in the crystal).", "HSE06": 0.65, "DD-r²SCAN": 0.66, "HISS": 0.68, "r²SCAN": 0.59}, {"member": "(0/-1)", "note": "It lies on site 1 of O's 2 kinds (6 La at a mean 2.73 Å in the crystal). Its own record has further notes. The carrier lies on a few of the host's atoms, with much of it far from the defect. So this is probably the host's own polaron, held at most by the defect's charge and strain. HSE06's, DD-r²SCAN's, HISS's and r²SCAN's rest on an extended curve.", "HSE06": 0.93, "DD-r²SCAN": 0.99, "HISS": 0.99, "r²SCAN": 0.73}, {"member": "(-1/-2)", "note": "It lies on site 1 of O's 2 kinds (6 La at a mean 2.73 Å in the crystal). Its own record has further notes. The carrier lies on a few of the host's atoms, with much of it far from the defect. So this is probably the host's own polaron, held at most by the defect's charge and strain.", "HSE06": 0.63, "DD-r²SCAN": 0.65, "HISS": 0.65}], "agreement": {"margin": 0.03, "all methods": {"on_each_member's_sign": {"agree": 3, "disagree": 0}, "on_each_pair's_order": {"disagree": 0}}, "DD-r²SCAN against HSE06": {"on_each_member's_sign": {"agree": 3, "disagree": 0}, "on_each_pair's_order": {"disagree": 0}, "mean_difference": 0.03, "mean_absolute_difference_as_percent_of_the_mean_size": 4.1, "mean_absolute_difference_in_changes_between_members_as_percent_of_their_mean_size": 16.7}, "HISS against HSE06": {"on_each_member's_sign": {"agree": 3, "disagree": 0}, "on_each_pair's_order": {"disagree": 0}, "mean_difference": 0.0367, "mean_absolute_difference_as_percent_of_the_mean_size": 5.0, "mean_absolute_difference_in_changes_between_members_as_percent_of_their_mean_size": 13.3}, "r²SCAN against HSE06": {"on_each_member's_sign": {"disagree": 0}, "on_each_pair's_order": {"disagree": 0}, "mean_absolute_difference_as_percent_of_the_mean_size": 16.5, "mean_absolute_difference_in_changes_between_members_as_percent_of_their_mean_size": 50.0}}}, {"quantity": "the classical barrier to capturing an electron, in eV, where the level is in the gap and the curves give one under 2.5", "methods_and_checks": ["DFT, in supercells of 120 to 224 sites, with the screened hybrid HSE06, r²SCAN with 1/ε∞ of exact exchange (DD-r²SCAN), the middle-range hybrid HISS and plain r²SCAN. Each has its own band edges and its own curves, along the line between the two charges' minima. A small v is a vacancy. These missed their lab check: half of 16 in HSE06 were 0.12 to 2.3 eV where the measured activation energy is under 0.09, so a high one doesn't show that the real capture is slow."], "members": [{"member": "(+1/0)", "note": "It lies on site 1 of O's 2 kinds (6 La at a mean 2.73 Å in the crystal).", "HSE06": 0.09, "r²SCAN": 0.01}, {"member": "(0/-1)", "note": "It lies on site 1 of O's 2 kinds (6 La at a mean 2.73 Å in the crystal). Its own record has further notes. The carrier lies on a few of the host's atoms, with much of it far from the defect. So this is probably the host's own polaron, held at most by the defect's charge and strain. HSE06's, DD-r²SCAN's, HISS's and r²SCAN's rest on an extended curve.", "DD-r²SCAN": 0.04}, {"member": "(-1/-2)", "note": "It lies on site 1 of O's 2 kinds (6 La at a mean 2.73 Å in the crystal). Its own record has further notes. The carrier lies on a few of the host's atoms, with much of it far from the defect. So this is probably the host's own polaron, held at most by the defect's charge and strain.", "HSE06": 0.08, "DD-r²SCAN": 0.02}]}]}